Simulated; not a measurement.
{"formula": "CaBiCr2O8", "space_group": "F222", "property": "magnetic ordering temperature, exchange couplings and magnons", "method": {"name": "r²SCAN linear response, with a classical Monte Carlo", "program": "The DFT code and UppASD 6.0.2"}, "notes": ["The spins are turned slightly, with all the electrons free to relax, and the energy is mapped on E = −Σ J e·e over pairs of unit vectors, so a positive J favours parallel spins.", "The response leaves out the U with which the crystal was relaxed.", "The Curie–Weiss temperature is much rougher than an ordering temperature, and can have the wrong sign where couplings compete.", "A coupling's neighbours are the number of such pairs that an atom of its first site has, on average.", "An element's sites are numbered as they come in the structure.", "The values leave out spin–orbit coupling.", "The remaining notes are on the crystal's structure and ground state.", "r²SCAN+U can choose the wrong magnetic order, or give one to a crystal that really has none.", "With a U, an order of the d orbitals can distort a crystal far more than it really does."], "caution": "Some of these results are doubtful; see the notes after them.", "structure": {"cell": {"a": 6.337, "b": 10.206, "c": 10.271}, "sites": [["Ca", "4a", 0, 0, 0], ["Bi", "4d", 0.25, 0.25, 0.75], ["Cr", "4b", 0, 0, 0.5], ["Cr", "4c", 0.25, 0.25, 0.25], ["O", "16k", 0.0865, 0.1599, 0.1612], ["O", "16k", 0.1646, 0.0926, 0.5889]], "relaxed_in": "r²SCAN+U (U = 1 eV on Cr)", "starting_structure": "a calculated one from the Alexandria database"}, "values": {"curie_temperature_K": 132, "mean_field_temperature_K": 180, "curie_weiss_temperature_K": 141, "model_keeps_the_order": true, "magnon_bandwidth_meV": 441, "spin_wave_stiffness_meV_Å2": 675, "exchange_stiffness_pJ_per_m": 1.6, "mean_spins_with_what_they_induce_μB": {"Cr1": 0.63, "Cr2": 0.37}, "chief_couplings": [{"pair": "Cr1–Cr2", "distance_Å": 3.95, "neighbours": 4, "J_meV": 4.2}, {"pair": "Cr1–Cr2", "distance_Å": 5.97, "neighbours": 4, "J_meV": 3.2}, {"pair": "Cr1–Cr1", "distance_Å": 6.01, "neighbours": 4, "J_meV": 0.7}, {"pair": "Cr1–Cr1", "distance_Å": 6.03, "neighbours": 4, "J_meV": 0.8}, {"pair": "Cr1–Cr1", "distance_Å": 7.24, "neighbours": 4, "J_meV": 0.41}, {"pair": "Cr2–Cr2", "distance_Å": 6.34, "neighbours": 2, "J_meV": 13.0}]}, "ground_state": {"method": "r²SCAN+U", "program": "dft", "energy_above_hull_meV_per_atom": 49, "magnetic_order": "ferromagnetic"}, "notes_on_the_results": {"notes": ["An oxide or a halide without a gap is often a false metal, whose couplings can be far from the real crystal's.", "In this calculation it is a metal.", "All of one atom's couplings add up to: Cr1 +35.4, Cr2 +54.4 meV. The model fades them out between 12 and 24 Å, and each sum is of the faded ones, though the chief couplings are given whole.", "In the model this order is stable against every small turn, so no spiral, canting or other order lies lower.", "Moments this small change their size as they turn, which the model leaves out, so the temperatures may be wrong by a factor of two or more.", "The magnons are from linear spin-wave theory without anisotropy. Their stiffness is the geometric mean of three principal values that run from 450 to 1500 meV Å². The higher magnons would be broadened by the electrons' spin flips. The model holds these small moments at a fixed size, so its magnons may be far off.", "The response is on a k-mesh of 512 points, with a smearing of 0.1 eV.", "A metal's distant couplings converge slowly. In our test on 142 metals of up to 16 atoms, by the force theorem, a k-mesh 1.5 times as fine, with the couplings faded out by 36 Å, changed the mean-field temperature by a median 1%. It changed those stiffnesses and magnon speeds that we would give as values by a median 3%, and one in ten by over 14%, and it reversed the order's stability against small turns in 9 of the metals.", "The remaining notes are on the crystal's structure and ground state.", "The crystal's structure is within 0.1 Å of space group I-4m2.", "The crystal's relaxation began in space group I-4m2 with 12 atoms in the primitive cell, and didn't keep that symmetry.", "The crystal comes out as a metal with its U, which suits insulators: a U favours moments, and an order of charges or orbitals that would open a gap can be missed."]}, "run_times": {"this_property": ["r²SCAN single point (12 atoms, 105 k-points, spin-polarised, light settings): 32 s on 4 vCPUs (AMD EPYC).", "r²SCAN single point with exchange couplings (12 atoms, 8×8×8 k-mesh, spin-polarised): 4.6 min on 8 vCPUs (Intel Xeon).", "UppASD, classical Heisenberg Monte Carlo temperature scan with the model's ground state and spin waves (2 spins and 686 couplings per cell, supercells of some thousands of spins): 2.8 min on 2 vCPUs (Intel Xeon).", "Together these used 45 vCPU-minutes."]}}